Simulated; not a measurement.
{"what": "the Ta 4f and N 1s XPS lines at a defect", "defect": "interstitial H", "place": "3.2 Å inside the electrode from interface 1", "stack": "amorphous HfO₂ between TaN(001) electrodes with 4.8 more O per nm²", "series": ["XPS lines: Interstitial H, in a stack of amorphous HfO₂ between TaN(001) electrodes with 4.8 more O per nm², by its depth", "XPS lines: Interstitial H inside the electrode, for amorphous HfO₂ between electrodes, by the electrode"], "model": "The clean cell has 313 atoms and an area of 126 Å², with sides of 11.2 and 11.2 Å. It repeats the electrode and the oxide with no vacuum, so it's a shorted capacitor with two interfaces, whose outer planes of metal are 19.8 Å apart. The electrode is 5 atomic planes of stoichiometric rock-salt TaN(001). It has r²SCAN's lattice. The oxide has 6 O atoms beyond its formula for each interface. So thin a glass lies partly in layers along the electrodes. The learned potential PET-MAD melted the oxide and cooled it over 19 ps to its bulk's density, with springs that kept the electrode whole and the layers from mixing. r²SCAN took the lowest of 3 such stacks, tried 14 local disturbances on it (none of the last round lowered it by over 0.06 eV), and relaxed its atoms and period. It is one model, and a real interface has many structures. A barrier comes from a straight line through the oxide's inner potentials, extended towards the metal, though in a glass they can bend. ", "method": "XPS binding energies by ΔSCF in VASP 6.6.1, with plane waves to 420 eV and PAW potentials, in the meta-GGA r²SCAN, the meta-GGA LAK and the GGA PBEsol, each self-consistent. A binding energy is the total energy with one core electron taken from one atom, less the ground state's, with the atoms held. The valence electrons relax about the hole. The hole is spherical and has no spin, and the other core electrons are frozen, so there are no multiplets, spin–orbit splittings, satellites or widths. The structures were relaxed beforehand in our DFT code's r²SCAN. The runs have the one k-point (¼, ¼, 0), 0.2 eV of Gaussian smearing and no spin. The electron goes to the Fermi level, so the cell stays neutral. The hole's periodic images are removed by this study's own model of a Gaussian charge between grounded plates, with the oxide's calculated optical permittivity. The metal's electrons screen the hole, partly on its own atom, whose gain is counted in the bands within about 1 eV of the Fermi level. Holes are made only in the metal and within about 5.5 Å of it, since in so small a cell a further one and its images can pull the oxide's conduction band down to the Fermi level. The defect has the lowest form that a search found near its site, from starts that were built by rule or proposed by learned potentials. It's named as it was built, and its bonds show what it became. Only a few of the added and near atoms have a hole. Most near ones were picked for a bond to an added atom or for the largest change of their potential in our DFT code, so they aren't typical. The Fermi level sets its charge. Its own images are removed by that model too, with the static permittivity and a charge that is fitted to the far atoms' levels. The PAW files are H, Hf_sv_GW, N, O and Ta_sv_GW. Where mixing didn't settle, a run went on by direct minimisation, and any error from FEXCP is that first try's.", "known_errors": "Against measurements, this study's HSE06 values (r²SCAN's at metals) were off on average by 0.32 eV (28.4%) in 55 shifts of atoms at interfaces or defects (with the right sign in 50 of the 51 of 0.3 eV or more), 0.33 eV (12.1%) in 16 shifts between layers (with the right sign in 16 of the 16 of 0.3 eV or more) and 0.42 eV (42% of a typical shift of 1 eV) in 38 lines counted from another element's or from a metal's Fermi level. Our marks are 25% with nine right signs in ten for each of the first two groups, and 0.5 eV for the third. By those, the first misses. Without GeO₂'s values, whose miss led us to change Ge's PAW file, the first group was 0.29 eV (26.6%) off, and the first misses. 49 more measured values have no calculated one. A measured peak's assignment to a bonding is itself often inferred, and some were measured on another shell, as Ga's and Ge's 3d. As a test of the frozen core, HSE06's shifts between gas molecules were set against all-electron ΔSCF in PySCF: Ta 4f was, in one shift, 0.02 eV (1%) too small; N 1s was, on average over 5 shifts, 0.07 eV (2%) off. The oxide's binding energies include this model's interface dipole, and are probably too high: against 18 measurements, such stacks' barriers for electrons in our DFT code's HSE06 were 0.8 eV off on average (25%) with oxidised interfaces and 1.3 eV (42%) with stoichiometric ones, mostly too low. In r²SCAN, in two stacks on Ru, a 4 × 4 mesh of k-points lowered the metal's line by 0.12 to 0.13 eV, which can be most of a metal atom's shift, and six of the oxide's by up to 0.06 eV (6% of a shift of 1 eV). In four stacks, twice the area moved eight of the oxide's lines by −0.07 to +0.12 eV. It raised most those whose hole draws part of an electron into the oxide, as happens where the barrier is low. ", "conventions": "A shift is positive where the binding energy is higher, and counts from a layer's mean line in the clean stack: Ta 4f and N 1s from that of the electrode. A mean line is that of the layer's regular inner atoms, with their mean initial state and the mean screening of up to three of them. In the oxide they are those 3 to 5.5 Å from the metal, which screens them more than it would a thick film, and so unevenly that this zero is uncertain by a few tenths of an eV. A shift's initial-state part is that of the core's Kohn–Sham level in the ground state, and its final-state part is the rest, which comes from how the hole is screened. Each binding energy is calculated as a difference from the same line in a gas, and put on an absolute scale by the measured N 1s at 405.56 eV in NH₃ (as given in Huang, J. Chem. Theory Comput., 20, 7990, 2024). A shift uses no measured value. Bader charges are our DFT code's, in r²SCAN, without the hole. Atoms keep their numbers in the clean stack. A depth counts from the plane that divides two layers, which an interface's own atoms can lie on either side of. Added atoms follow the last. A change is an atom's binding energy with the defect, less its own in the clean stack. Places in Å count from the defect's centre, with z across the layers.", "mean_lines_of_the_clean_stack": [{"line": "Ta 4f", "layer": "electrode", "inner_atoms": 13, "of_which_a_hole_counts_in_the_mean": 1, "shift_eV": "the zero", "Ta 4f binding energy from the Fermi level, less that of gaseous TaF₅ from the vacuum, eV": {"r²SCAN": -11.86, "LAK": -11.78, "PBEsol": -11.39}, "standard_deviation_of_their_initial_state_shifts_in_PBEsol_eV": 0.17}, {"line": "N 1s", "layer": "electrode", "inner_atoms": 13, "of_which_a_hole_counts_in_the_mean": 1, "shift_eV": "the zero", "N 1s binding energy from the Fermi level, eV": {"r²SCAN": 398.02, "LAK": 397.97, "PBEsol": 398.3}, "standard_deviation_of_their_initial_state_shifts_in_PBEsol_eV": 0.13}], "the_same_atoms_in_the_clean_stack": [{"atom": "Ta77", "place": "4.3 Å into the electrode from the electrode's outer plane at interface 1", "bonds_angstrom": {"N75": 2.171, "N69": 2.18, "N59": 2.219, "N70": 2.246, "N47": 2.247, "N99": 2.307}, "bader_charge": 1.85, "Ta 4f shift, eV": {"r²SCAN": 0.13, "LAK": 0.14, "PBEsol": 0.11}, "parts_of_PBEsol's_shift_eV": {"initial_state": 0.07, "final_state": 0.04}, "Ta 4f binding energy from the Fermi level, less that of gaseous TaF₅ from the vacuum, eV": {"r²SCAN": -11.73, "LAK": -11.64, "PBEsol": -11.28}}, {"atom": "N99", "place": "2.0 Å into the electrode from the electrode's outer plane at interface 1", "bonds_angstrom": {"Ta102": 2.071, "Ta104": 2.119, "Ta93": 2.274, "Ta101": 2.299, "Ta77": 2.307, "Ta129": 2.548}, "bader_charge": -1.78, "N 1s shift, eV": {"r²SCAN": -0.02, "LAK": -0.02, "PBEsol": -0.02}, "parts_of_PBEsol's_shift_eV": {"initial_state": 0.02, "final_state": -0.04}, "N 1s binding energy from the Fermi level, eV": {"r²SCAN": 398.0, "LAK": 397.95, "PBEsol": 398.28}}], "with_the_defect": [{"place": "3.2 Å into the electrode from the electrode's outer plane at interface 1", "new_bonds_angstrom": {"Ta77–H314": 1.75, "Ta101–H314": 1.77, "Ta104–H314": 1.78, "Hf223–O302": 2.48}, "broken_bonds_angstrom": {"Ta77–N99": 3.08, "N121–Ta129": 2.86}, "atoms_with_a_hole": [{"atom": "Ta77", "which": "bonded to the added H", "place": "4.5 Å into the electrode from the electrode's outer plane at interface 2", "bonds_angstrom": {"H314": 1.745, "N47": 2.131, "N70": 2.254, "N59": 2.267, "N75": 2.298, "N69": 2.336}, "bader_charge": 1.62, "Ta 4f shift, eV": {"r²SCAN": -0.11, "LAK": -0.1, "PBEsol": -0.12}, "parts_of_PBEsol's_shift_eV": {"initial_state": -0.24, "final_state": 0.12}, "Ta 4f binding energy from the Fermi level, less that of gaseous TaF₅ from the vacuum, eV": {"r²SCAN": -11.97, "LAK": -11.88, "PBEsol": -11.51}, "change_eV": {"r²SCAN": -0.24, "LAK": -0.23, "PBEsol": -0.23}, "parts_of_PBEsol's_change_eV": {"initial_state": -0.31, "final_state": 0.08}}, {"atom": "N99", "which": "2.1 Å from the defect's centre", "place": "1.5 Å into the electrode from the electrode's outer plane at interface 1", "bonds_angstrom": {"Ta129": 2.078, "Ta102": 2.144, "Ta93": 2.153, "Ta101": 2.216, "Ta104": 2.219}, "bader_charge": -1.62, "N 1s shift, eV": {"r²SCAN": -0.88, "LAK": -0.9, "PBEsol": -0.84}, "parts_of_PBEsol's_shift_eV": {"initial_state": -0.92, "final_state": 0.08}, "N 1s binding energy from the Fermi level, eV": {"r²SCAN": 397.14, "LAK": 397.07, "PBEsol": 397.46}, "change_eV": {"r²SCAN": -0.86, "LAK": -0.89, "PBEsol": -0.82}, "parts_of_PBEsol's_change_eV": {"initial_state": -0.94, "final_state": 0.12}}], "near_atoms_angstrom": {"H314": [0.0, 0.0, 0.0], "Ta77": [-0.9, 0.7, -1.32], "Ta101": [1.12, 0.98, 0.97], "Ta104": [-0.48, -1.44, 0.94], "N99": [-0.91, 0.58, 1.76], "N75": [-0.35, -1.52, -1.5], "N69": [1.41, 1.04, -1.32], "N98": [1.78, -1.11, 0.84], "Ta76": [1.76, -1.23, -1.49], "Ta93": [-2.84, 0.25, 0.85], "Ta102": [-1.2, 2.55, 0.97], "Ta78": [-2.42, -1.82, -1.1], "N59": [-3.1, 0.15, -1.43], "N70": [-1.3, 2.92, -1.24], "N121": [1.4, 1.0, 3.03], "N91": [0.89, 3.23, 0.97], "N127": [-0.39, -1.61, 3.08]}, "PBEsol's initial-state changes of the near atoms' lines, with no hole, eV": {"Ta77 4f": -0.31, "Ta101 4f": 0.21, "Ta104 4f": 0.05, "N99 1s": -0.94, "N75 1s": -0.16, "N69 1s": -0.36, "N98 1s": -0.18, "Ta76 4f": 0.0, "Ta93 4f": -0.09, "Ta102 4f": -0.42, "Ta78 4f": 0.11, "N59 1s": 0.13, "N70 1s": -0.04, "N121 1s": -0.45, "N91 1s": -0.1, "N127 1s": 0.08}}], "agreement_of_the_functionals_on_the_changes": {"margin": 0.1, "all methods": {"on_each_atom's_sign": {"agree": 2, "disagree": 0}, "on_each_pair's_order": {"agree": 1, "disagree": 0}}, "LAK against r²SCAN": {"on_each_atom's_sign": {"agree": 2, "disagree": 0}, "on_each_pair's_order": {"agree": 1, "disagree": 0}, "mean_difference": -0.01, "mean_absolute_difference_as_percent_of_the_mean_size": 3.6, "mean_absolute_difference_in_changes_between_atoms_as_percent_of_their_mean_size": 6.5}, "PBEsol against r²SCAN": {"on_each_atom's_sign": {"agree": 2, "disagree": 0}, "on_each_pair's_order": {"agree": 1, "disagree": 0}, "mean_difference": 0.025, "mean_absolute_difference_as_percent_of_the_mean_size": 4.5, "mean_absolute_difference_in_changes_between_atoms_as_percent_of_their_mean_size": 4.8}}, "median minutes for one hole on 32 CPUs, with each functional starting from the last one's orbitals": {"PBEsol": 11.3, "r²SCAN": 13.0, "LAK": 11.2}, "run_times": ["single points of the ground state in VASP, in PBEsol, then r²SCAN, then LAK, 2 runs (313 to 314 atoms): 2,222 to 2,441 s each on 32 vCPUs (AMD EPYC).", "single points with a core hole in VASP, in PBEsol, then r²SCAN, then LAK, 6 runs (313 to 314 atoms): 1,763 to 3,414 s each on 32 vCPUs (AMD EPYC, Intel Xeon)."]}